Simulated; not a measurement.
{"formula": "K5OBrCl2", "space_group": "Immm", "property": "Bader charges", "method": {"name": "r²SCAN+rVV10, with Bader's analysis of the density", "program": "our DFT code", "known_error": "In our tests on over 100 crystals, our DFT code's and VASP's mean charges of an element differed by 0.01 e in the median, and by about 0.3 e at most, in perchlorates, where our DFT code's match a calculation with all the electrons."}, "notes": ["A Bader charge is not an oxidation state: in a salt it's usually smaller, and in an alloy it also counts how the atoms share the space.", "Our own script averages the atoms' charges, and gives any maximum of the density on a bond between two like atoms of a non-metal or metalloid to those atoms.", "The remaining notes are on the crystal's structure and ground state.", "The gap in r²SCAN+rVV10 is typically 20 to 30% too narrow, by our tests."], "structure": {"cell": {"a": 4.975, "b": 7.226, "c": 14.91}, "sites": [["K", "2a", 0, 0, 0], ["K", "8l", 0, 0.2607, 0.3747], ["O", "2b", 0, 0.5, 0.5], ["Br", "2d", 0.5, 0, 0.5], ["Cl", "4i", 0, 0, 0.2085]], "relaxed_in": "r²SCAN+rVV10", "starting_structure": "a calculated one from the Alexandria database"}, "values": {"mean_charges_e": {"K": 0.82, "O": -1.51, "Br": -0.86, "Cl": -0.86}, "mean_basin_volumes_Å3": {"K": 21.9, "O": 19.1, "Br": 51.4, "Cl": 39.5}}, "ground_state": {"method": "r²SCAN+rVV10", "program": "our DFT code", "energy_above_hull_meV_per_atom": 21, "magnetic_order": "none"}, "notes_on_the_results": {"notes": ["The basins leave out 3% of the cell, where the density is under 0.001 electrons per bohr³."]}, "run_times": {"this_property": ["Our DFT code, r²SCAN+rVV10 single point with Bader charges (9 atoms, 135 k-points): 24 s on 4 vCPUs (Intel Xeon)."]}}